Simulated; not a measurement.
{"formula": "Cs2CeI6", "space_group": "Fm-3m", "property": "Bader charges", "method": {"name": "r²SCAN+rVV10, with Bader's analysis of the density", "program": "our DFT code", "known_error": "In our tests on over 100 crystals, our DFT code's and VASP's mean charges of an element differed by 0.01 e in the median, and by about 0.3 e at most, in perchlorates, where our DFT code's match a calculation with all the electrons."}, "notes": ["A Bader charge is not an oxidation state: in a salt it's usually smaller, and in an alloy it also counts how the atoms share the space.", "Our own script averages the atoms' charges, and gives any maximum of the density on a bond between two like atoms of a non-metal or metalloid to those atoms.", "The values leave out spin–orbit coupling.", "The remaining notes are on the crystal's structure and ground state.", "r²SCAN leaves the 4f electron of trivalent Ce at the Fermi level, which can make an insulator a metal. A partly filled 4f shell has several states in r²SCAN, and a calculation can end in one that is up to 0.1 eV per atom above the lowest.", "With spin–orbit coupling a gap in r²SCAN+rVV10 is usually too narrow, so it needn't be nearer the real one than the gap without."], "caution": "The crystal's structure or ground state is in some doubt; see the notes after the results.", "structure": {"cell": {"a": 11.815}, "sites": [["Cs", "8c", 0.25, 0.25, 0.25], ["Ce", "4a", 0, 0, 0], ["I", "24e", 0.2544, 0, 0]], "relaxed_in": "r²SCAN+rVV10", "starting_structure": "a calculated one, made by putting other elements into a structure from the Materials Project or the Crystallography Open Database and relaxing it with the learned potential PET-OMat"}, "values": {"mean_charges_e": {"Cs": 0.85, "Ce": 1.84, "I": -0.59}, "mean_basin_volumes_Å3": {"Cs": 42.0, "Ce": 19.9, "I": 51.4}}, "ground_state": {"method": "r²SCAN+rVV10", "program": "our DFT code", "energy_above_hull_meV_per_atom": 0, "magnetic_order": "none"}, "notes_on_the_results": {"notes": ["The remaining notes are on the crystal's structure and ground state.", "At its size, the gap in r²SCAN+rVV10 is typically 20 to 40% too narrow, by our tests, and can be under half the real one.", "Its Ce comes out tetravalent, with no moment, which is doubtful in a compound without N, O, F or Cl: in our tests Ce was trivalent in all 30 such compounds that had a gap and a measured structure, though most of their formulas ask for that. So the real crystal, if it exists, may have moments on Ce, and then a narrower gap or none, whatever the method's usual error."]}, "run_times": {"this_property": ["Our DFT code, r²SCAN+rVV10 single point with Bader charges (9 atoms, 5×5×5 k-mesh): 45 s on 4 vCPUs (Intel Xeon)."]}}